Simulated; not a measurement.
{"formula": "V2GaN", "space_group": "R-3m", "property": "relaxed structure and formation energy", "method": {"name": "r²SCAN", "program": "dft", "known_error": "On magnetic metals in our tests, it missed measured formation enthalpies by 0.08 eV per atom and volumes by 2% on average. Its competing phases and elements may have used any of our builds. Put on one zero, their energies agreed within 0.13 meV per atom in nine of ten, but about one magnetic run in fifty ended in another state."}, "notes": ["A learned potential took the relaxation's first steps, and DFT finished it. No distortion of lower symmetry was looked for, except any that an order of spins or orbitals brings, so the crystal may be unstable against one.", "The hull is built from a list of measured and predicted phases of these elements, in the same method. Most of those were relaxed by a learned potential and then loosely by DFT, which in a few left the potential's cell as it was.", "In our tests the cohesive energies of 22 transition metals missed by 0.4 eV per atom on average, and a compound carries its elements' errors in proportion.", "The states at the Fermi level are averaged over about 0.1 eV.", "The formation energy is relative to bcc V, α-Ga and N₂ molecules.", "r²SCAN can give a metal moments that are too large, or that the real one lacks, and can choose the wrong order."], "values": {"formation_energy_eV_per_atom": -0.824, "energy_above_hull_meV_per_atom": 46, "cohesive_energy_eV_per_atom": 5.07, "band_gap_eV": 0.0, "states_at_fermi_level_per_eV_per_atom": 0.62, "unenhanced_sommerfeld_coefficient_mJ_per_K2_per_mol_of_atoms": 1.45, "density_g_per_cm3": 6.45, "volume_Å3_per_atom": 11.94, "magnetic_order": "antiferromagnetic", "kind_of_order_is_decided_in_this_method": true, "net_moment_μB_per_formula_unit": 0.0, "dimensions_of_bonding": 3, "is_polar": false, "nearest_neighbours_Å": {"V–N": 2.0, "V–Ga": 2.73}, "neighbours": {"V": "3 N at 2.00 Å, 3 Ga at 2.73 Å and 9 V (3 at 2.74 and 6 at 2.93 Å)", "Ga": "6 V at 2.73 Å and 6 Ga at 2.93 Å [cuboctahedron]", "N": "6 V at 2.00 Å [NV₆ octahedron, angles 86 to 94°]"}, "lowest_mixture_of_other_formulas": [{"formula": "V2N", "space_group": "P-31m", "share_of_atoms": 0.45, "formation_energy_eV_per_atom": -1.094, "structure_is_from": "the Materials Project"}, {"formula": "V2Ga5", "space_group": "P4/mbm", "share_of_atoms": 0.35, "formation_energy_eV_per_atom": -0.305, "structure_is_from": "the Materials Project"}, {"formula": "VN", "space_group": "P-6m2", "share_of_atoms": 0.2, "formation_energy_eV_per_atom": -1.355, "structure_is_from": "the Materials Project"}], "energy_above_that_mixture_meV_per_atom": 46}, "structure": {"cell": {"a": 2.927, "c": 19.321}, "sites": [["V", "6c", 0, 0, 0.2225], ["Ga", "3a", 0, 0, 0], ["N", "3b", 0, 0, 0.5]], "relaxed_in": "r²SCAN", "before_relaxation": {"source": "a calculated one from the Alexandria database", "space_group": "R-3m", "cell": {"a": 2.935, "c": 19.335}, "sites": [["V", "6c", 0, 0, 0.2214], ["Ga", "3a", 0, 0, 0], ["N", "3b", 0, 0, 0.5]]}}, "notes_on_the_results": {"notes": ["Through its 3 N, V shares edges with 3 V, and corners with 9 V (V–N–V 94 to 180°). That count leaves out Ga.", "Another structure of this formula, one from the Materials Project in space group P6_3/mmc, lies 39 meV per atom below the crystal. That structure has a formation energy of −0.863 eV per atom and 11.7 Å³ per atom, and is listed with 8 atoms in its primitive cell. On its own mesh of k-points, that structure's gap is zero in r²SCAN (a full calculation may find another magnetic order, and a gap that differs by about 1 eV)."]}, "run_times": {"relaxation_and_ground_state": ["The learned potential PET-OMat, first guess at the structure, which DFT may not use (4 atoms): 5 s on 4 vCPUs (AMD EPYC).", "r²SCAN single point, 12 runs: from 4 s (4 atoms, 722 k-points, light settings) to 18 s (8 atoms, 392 k-points, spin-polarised, light settings) on 4 vCPUs (Intel Xeon), summing to 1.9 min.", "r²SCAN single point (8 atoms, 1,323 k-points, spin-polarised): 7 s on 16 vCPUs (Intel Xeon).", "r²SCAN relaxation, 3 runs (4 atoms, spin-polarised): from 13 s to 15 s (both of those: 800 k-points, 5 steps) on 4 vCPUs (Intel Xeon), summing to 43 s.", "r²SCAN relaxation, 5 runs (spin-polarised): from 10 s (8 atoms, 484 k-points, 6 steps) to 30 s (4 atoms, 5,488 k-points, 8 steps) on 16 vCPUs, summing to 99 s.", "r²SCAN single point with band energies (8 atoms, 1,323 k-points, bands at 254 k-points, spin-polarised): 13 s on 16 vCPUs (Intel Xeon).", "Together these used 42 vCPU-minutes."]}}